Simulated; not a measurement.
{"formula": "Nb4AuAl", "space_group": "Cmmm", "property": "relaxed structure and formation energy", "method": {"name": "r²SCAN", "program": "our DFT code", "known_error": "On alloys and other crystals with few anions or none in our tests, it missed measured formation enthalpies by 0.05 eV per atom and volumes by 1.5% on average. Its competing phases and elements may have used one too. Put on one zero, their energies agreed within 0.13 meV per atom in nine of ten, but about one magnetic run in fifty ended in another state."}, "notes": ["A learned potential took the relaxation's first steps, and DFT finished it. No distortion of lower symmetry was looked for, except any that an order of spins or orbitals brings, so the crystal may be unstable against one.", "The values with spin–orbit coupling rest on a further run, with no atom moved. All the others leave it out. In our tests on six compounds, our DFT code and VASP differed by 0.01 eV per atom on average in the coupling's effect on the formation energy.", "The hull is built from a list of measured and predicted phases of these elements, in the same method. Most of those were relaxed by a learned potential and then loosely by DFT, which in a few left the potential's cell as it was.", "In our tests the cohesive energies of 22 transition metals missed by 0.4 eV per atom on average, and a compound carries its elements' errors in proportion.", "The states at the Fermi level are averaged over about 0.1 eV.", "A label such as Nb1 counts that element's sites, in the structure's order.", "The formation energy is relative to bcc Nb, fcc Au and fcc Al.", "Our list of phases has no other structure of this formula, so none was compared."], "values": {"formation_energy_eV_per_atom": -0.242, "energy_above_hull_meV_per_atom": 16, "cohesive_energy_eV_per_atom": 5.7, "band_gap_eV": 0.0, "states_at_fermi_level_per_eV_per_atom": 0.77, "unenhanced_sommerfeld_coefficient_mJ_per_K2_per_mol_of_atoms": 1.81, "density_g_per_cm3": 9.48, "volume_Å3_per_atom": 17.39, "magnetic_order": "none", "formation_energy_with_spin_orbit_eV_per_atom": -0.258, "band_gap_with_spin_orbit_eV": 0.0, "states_at_fermi_level_with_spin_orbit_per_eV_per_atom": 0.74, "dimensions_of_bonding": 3, "is_polar": false, "nearest_neighbours_Å": {"Au–Al": 2.78, "Nb–Nb": 2.78}, "neighbours": {"Nb1": "10 Nb at 2.78 to 3.47 Å, 2 Au at 2.88 Å and 2 Al at 3.16 Å", "Nb2": "10 Nb at 2.78 to 3.47 Å, 2 Al at 2.87 Å and 2 Au at 3.16 Å", "Au": "4 Al at 2.78 Å and 8 Nb (4 at 2.88 and 4 at 3.16 Å)", "Al": "4 Au at 2.78 Å and 8 Nb (4 at 2.87 and 4 at 3.16 Å)"}, "shortest_distances_of_other_pairs_Å": {"Au–Au": 3.47, "Al–Al": 3.47}, "lowest_mixture_of_other_formulas": [{"formula": "Nb2Al", "space_group": "P4_2/mnm", "share_of_atoms": 0.5, "formation_energy_eV_per_atom": -0.349, "structure_is_from": "the Materials Project"}, {"formula": "Nb3Au2", "space_group": "I4/mmm", "share_of_atoms": 0.343, "formation_energy_eV_per_atom": -0.193, "structure_is_from": "the Materials Project"}, {"formula": "Nb13Au3", "space_group": "Pmmm", "share_of_atoms": 0.157, "formation_energy_eV_per_atom": -0.11, "structure_is_by_analogy": true}], "energy_above_that_mixture_meV_per_atom": 16}, "structure": {"cell": {"a": 3.469, "b": 13.834, "c": 4.348}, "sites": [["Nb", "4i", 0, 0.3339, 0], ["Nb", "4j", 0, 0.1657, 0.5], ["Au", "2a", 0, 0, 0], ["Al", "2c", 0.5, 0, 0.5]], "relaxed_in": "r²SCAN", "before_relaxation": {"source": "a guess, made by putting other elements into another crystal's structure, and relaxing or resizing it with learned potentials", "space_group": "Cmmm", "cell": {"a": 3.458, "b": 13.911, "c": 4.353}, "sites": [["Nb", "4i", 0, 0.3345, 0], ["Nb", "4j", 0, 0.163, 0.5], ["Au", "2a", 0, 0, 0], ["Al", "2c", 0.5, 0, 0.5]]}}, "notes_on_the_results": {"notes": ["The relaxed crystal is itself among the listed phases, one built by analogy with a form of Nb₄AuIn.", "No lower state came from starting with parallel or opposed spins."]}, "run_times": {"relaxation_and_ground_state": ["The learned potential PET-MAD, first guess at the structure, which DFT may not use (6 atoms): 16 s on 4 vCPUs (AMD EPYC).", "Our DFT code, r²SCAN single point, 10 runs: from 8 s (6 atoms, 336 k-points, light settings) to 23 s (12 atoms, 168 k-points, spin-polarised, light settings) on 4 vCPUs (AMD EPYC), summing to 2.4 min.", "Our DFT code, r²SCAN single point (12 atoms, 168 k-points, spin-polarised, light settings): 10 s on 16 vCPUs (AMD EPYC).", "Our DFT code, r²SCAN relaxation, 2 runs (6 atoms): 11 s (450 k-points, 8 steps) and 16 s (900 k-points, 6 steps) on 16 vCPUs (AMD EPYC).", "Our DFT code, r²SCAN single point with band energies (6 atoms, 450 k-points, bands at 352 k-points): 5 s on 16 vCPUs (AMD EPYC).", "Our DFT code, r²SCAN single point with density of states (6 atoms, 288 k-points, 2,304-point k-mesh for the density of states): 7 s on 16 vCPUs (AMD EPYC).", "Our DFT code, r²SCAN+SOC single point with density of states (6 atoms, 288 k-points, 2,304-point k-mesh for the density of states): 26 s on 16 vCPUs (AMD EPYC).", "Together these used 31 vCPU-minutes."]}}